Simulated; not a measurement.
{"formula": "La4Zr3O12", "space_group": "P-1", "property": "refractive index and optical absorption", "method": {"name": "r²SCAN by independent particles, moved to HSE06's gap, without excitons, local fields, phonons or spin–orbit coupling", "program": "dft", "known_error": "In our tests on 54 crystals with direct gaps over 1.2 eV, it missed the refractive index measured below the gap by 3% on average, while Abbe numbers were about a quarter too high, and absorption near the edge was often only half the measured."}, "notes": ["r²SCAN misplaces the f levels of La, so the transitions from or to them are unreliable.", "Coordinates of k are in the reciprocal axes of the conventional cell.", "The remaining notes are on the crystal's structure and ground state.", "The gap in r²SCAN is typically 20 to 30% too narrow, by our tests."], "caution": "The crystal's structure or ground state is in some doubt; see the notes after the results.", "structure": {"cell": {"a": 6.545, "b": 6.63, "c": 6.857, "alpha": 99.54, "beta": 97.06, "gamma": 100.71}, "sites": [["La", "2i", 0.2941, 0.136, 0.6012], ["La", "2i", 0.3801, 0.701, 0.8709], ["Zr", "1a", 0, 0, 0], ["Zr", "2i", 0.1546, 0.5958, 0.3372], ["O", "2i", 0.006, 0.3111, 0.1427], ["O", "2i", 0.0802, 0.8875, 0.2807], ["O", "2i", 0.1611, 0.4363, 0.5769], ["O", "2i", 0.3059, 0.0599, 0.9381], ["O", "2i", 0.3943, 0.8056, 0.5568], ["O", "2i", 0.4107, 0.5849, 0.1891]], "relaxed_in": "r²SCAN", "starting_structure": "a guess, made by putting other elements into another crystal's structure, and relaxing or resizing it with learned potentials"}, "values": {"refractive_index_at_long_wavelengths": 2.01, "electronic_permittivity": 4.06, "refractive_index_at_589_nm": 2.05, "refractive_index_at_589_nm_by_polarisation": {"at 37° from c": 2.03, "at 29° from a": 2.05, "nearly perpendicular to the ac plane": 2.07}, "birefringence_at_long_wavelengths": 0.044, "birefringence_at_589_nm": 0.048, "abbe_number": 39, "onset_of_direct_absorption_at_1_per_μm_eV": 5.69, "onset_above_band_gap_eV": 0.22, "onset_of_direct_absorption_at_10_per_μm_eV": 6.04, "direct_absorption_at_589_nm_per_μm": 0, "efficiency_of_an_ideal_solar_cell_0.5_μm_thick_by_direct_absorption_percent": 0.0}, "ground_state": {"method": "r²SCAN", "program": "dft", "energy_above_hull_meV_per_atom": 41, "magnetic_order": "none"}, "notes_on_the_results": {"notes": ["Every transition is moved up by 1.11 eV, which makes the least direct gap 5.57 eV, as in HSE06. The band gap in HSE06 is 5.47 eV, and without phonons nothing is absorbed between the two.", "The transition across r²SCAN's least direct gap, at a point near k = (0.43, −0.04, 0.02), is forbidden or nearly so: its Kane energy 2|p|²/m is under 0.01 eV. The first transition at that point whose mean Kane energy is 1 eV or more lies 1.20 eV higher.", "Some polarisation reaches 1 per μm at 5.66 eV, and at 5.79 eV all of them do, a spread of 0.13 eV.", "Up to 13 eV, the mean ε₂, smoothed, has peaks of 5.8 at 7.5 eV and 6.1 at 10.4 eV.", "The onsets share the error of HSE06's gap. In our tests on crystals other than halides to which it gave 4 to 6 eV, HSE06 missed 14 measured band gaps by 0.4 eV on average, nearly always too narrow, and 28 edges of absorption by as much, either way.", "The remaining notes are on the crystal's structure and ground state.", "Learned potentials relaxed some other structures of this formula and put them higher, and DFT didn't calculate them, so one may still be lower."]}, "run_times": {"this_property": ["HSE06 single point with band energies (19 atoms, 3×3×3 k-mesh, bands at 5 k-points): 2.6 min on 16 vCPUs (Intel Xeon).", "r²SCAN single point with independent-particle optics, 2 runs (19 atoms, 64 k-points): 11 s (1 k-point for the optics, 97 empty bands) and 3.7 min (123 empty bands) on 16 vCPUs (AMD EPYC).", "Together these used 1.7 vCPU-hours."]}}